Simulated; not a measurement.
{"formula": "Nb2Co21B6", "space_group": "Fm-3m", "property": "magnetic moments under pressure", "method": {"name": "r²SCAN, from cells of slightly less and more volume with the shape and atoms relaxed, at 0 K", "program": "dft", "known_error": "In our tests of r²SCAN on three strongly magnetic metals, the net moment's fall with pressure was within 12% of the measured one in two of them, but three times too small in YFe₂, and in 29 crystals whose d ln m/d ln V was 1 or more, another meta-GGA found no magnetic order in half, and typically differed by a factor of two in the rest."}, "notes": ["The remaining notes are on the crystal's structure and ground state.", "r²SCAN puts the magnetic metals Cr, Fe and Co too low in energy beside many of their compounds, so one that has been made can seem unstable, most of all where that element is among its competing phases.", "r²SCAN can give a metal moments that are too large, or that the real one lacks, and can choose the wrong order."], "caution": "Some of these results are doubtful; see the notes after them.", "structure": {"cell": {"a": 10.455}, "sites": [["Nb", "8c", 0.25, 0.25, 0.25], ["Co", "4a", 0, 0, 0], ["Co", "32f", 0.3834, 0.3834, 0.3834], ["Co", "48h", 0, 0.1713, 0.1713], ["B", "24e", 0.2743, 0, 0]], "relaxed_in": "r²SCAN", "starting_structure": "a calculated one from the Materials Project"}, "values": {"log_moment_slope_with_log_volume": 1.49, "hydrostatic_bulk_modulus_GPa": 243}, "ground_state": {"method": "r²SCAN", "program": "dft", "energy_above_hull_meV_per_atom": 22, "magnetic_order": "ferromagnetic"}, "notes_on_the_results": {"notes": ["With 2% less and more volume (steps of 0.02 in ln V), and the shape and atoms relaxed, in the same magnetic order, the pressure changes by +5.02 and −4.71 GPa, which is a bulk modulus of 243 GPa.", "The integral of the spin density's size, which is 1.08 μB per atom, changes by −3.23% when squeezed and by +2.75% when stretched, so d ln m/d ln V is 1.49. The net moment changes by −0.795 and +0.621 μB per formula unit.", "Its elastic constants didn't settle whether the structure is mechanically stable, and these results are for it with its symmetry kept."]}, "run_times": {"this_property": ["r²SCAN relaxation in a fixed cell, 3 runs (29 atoms, 7×7×7 k-mesh, spin-polarised): from 47 s (3 steps) to 64 s (4 steps) on 16 vCPUs (AMD EPYC), summing to 2.9 min."]}}